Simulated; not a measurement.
{"material": "amorphous C₉₃H₇ at 2.408 g/cm³", "nominal_atomic_percent": {"C": 93.0, "H": 7.0}, "how_its_cells_were_made": "Learned potentials (NEPs) cooled 6 melts of about 106 atoms (starting temperature 4000 K) at 140 to 560 K/ps, at the stated density. Of several coolings of each, the amorphous one of lowest energy was annealed by the learned potential PET-MAD. The amorphous ones were 5 from NEP89. VASP, in r²SCAN+rVV10 without spin, then relaxed each glass's atoms at 0 K. Springs hindered gas molecules from forming while it was hot. The density is an input. So fast a quench leaves far more dangling bonds than a real film has, and the composition may really crystallise or unmix.", "remarks": ["Some of these results are doubtful; see the notes after them."], "cell": "Number 2 of 5. One cell's values scatter about the glass's.", "atoms_in_the_cell": {"C": 98, "H": 8}, "structure": {"method": "A learned potential's quench, last relaxed in r²SCAN+rVV10 by our DFT code.", "cubic_cell_side_angstrom": 9.349, "positions_angstrom": {"C": [[2.94, 8.14, 3.0], [7.8, 1.1, 0.34], [8.54, 3.51, 5.71], [4.9, 2.4, 3.74], [1.47, 0.96, 9.05], [5.93, 2.14, 8.81], [4.29, 8.57, 2.92], [3.23, 2.92, 2.02], [1.35, 3.22, 8.93], [4.88, 5.54, 3.8], [0.02, 5.84, 2.43], [3.64, 2.96, 3.44], [7.25, 1.52, 5.34], [2.62, 2.8, 4.42], [4.82, 1.68, 8.15], [0.98, 6.86, 2.84], [8.63, 4.97, 5.94], [4.65, 9.12, 0.21], [4.01, 0.82, 8.95], [6.05, 8.63, 5.01], [0.35, 8.23, 6.1], [0.64, 8.15, 3.01], [6.14, 0.78, 5.11], [1.9, 7.91, 8.67], [7.62, 6.53, 7.69], [2.0, 5.57, 8.96], [6.2, 9.01, 2.29], [8.41, 5.42, 7.23], [7.11, 8.24, 1.42], [1.34, 5.02, 4.62], [0.39, 1.59, 2.64], [1.51, 0.92, 5.6], [2.43, 6.7, 3.02], [4.96, 1.46, 4.78], [3.22, 5.91, 2.03], [7.17, 5.08, 3.04], [1.66, 0.98, 2.48], [8.88, 6.04, 1.19], [6.67, 3.24, 8.26], [2.63, 1.73, 1.68], [7.66, 5.61, 0.71], [1.39, 6.81, 9.33], [5.54, 8.26, 8.81], [4.71, 4.69, 8.25], [5.35, 5.17, 1.42], [5.52, 8.46, 3.55], [7.31, 7.9, 5.52], [3.81, 0.9, 5.28], [0.32, 1.54, 5.44], [6.74, 5.18, 1.68], [7.17, 6.48, 9.02], [0.6, 2.05, 9.0], [2.81, 6.08, 7.76], [4.81, 9.3, 1.69], [1.8, 8.97, 2.83], [5.78, 8.09, 7.37], [6.95, 7.45, 6.91], [4.42, 5.19, 6.04], [2.49, 5.99, 4.49], [2.62, 7.45, 7.58], [5.88, 1.08, 1.88], [0.18, 7.09, 0.48], [8.87, 4.46, 8.27], [6.08, 2.2, 2.87], [6.14, 4.92, 4.01], [5.79, 4.13, 7.58], [1.11, 9.02, 9.0], [3.02, 5.22, 0.73], [8.16, 9.12, 0.74], [7.36, 2.51, 3.35], [8.51, 8.79, 5.73], [4.45, 4.75, 0.33], [5.61, 4.41, 6.19], [2.65, 1.6, 5.17], [8.04, 3.31, 8.53], [2.78, 1.49, 0.13], [8.54, 5.31, 3.45], [9.19, 5.44, 4.68], [2.76, 8.45, 6.54], [6.49, 1.45, 0.59], [3.87, 5.32, 7.32], [4.51, 5.64, 2.44], [3.91, 5.57, 4.8], [7.33, 2.97, 4.88], [8.46, 0.84, 5.58], [3.87, 9.08, 6.06], [6.31, 4.04, 5.07], [0.38, 2.91, 5.19], [9.26, 8.48, 0.28], [2.77, 2.93, 9.06], [1.53, 8.98, 6.11], [6.45, 7.56, 0.22], [8.6, 2.04, 2.85], [1.47, 3.62, 4.66], [3.41, 3.72, 0.81], [5.15, 8.55, 6.22], [8.58, 2.08, 9.01], [0.9, 4.47, 8.68]], "H": [[4.52, 2.17, 7.24], [2.22, 6.84, 5.12], [7.59, 7.08, 4.86], [3.24, 3.12, 8.1], [7.61, 7.51, 2.04], [0.41, 7.18, 6.36], [8.99, 8.55, 3.05], [8.31, 3.01, 6.64]]}}, "density": {"method": "It's an input.", "g_per_cm3": 2.41}, "pressure": {"method": "The static pressure at that density, in r²SCAN+rVV10 by our DFT code.", "known_error": "It was within 1.5 GPa of VASP's in 19 films. It depends on the quench, and isn't a prediction of a deposited film's stress.", "caution": "Some of these results are doubtful; see the notes after them.", "gpa": 10.4, "notes_on_the_results": {"caution": ["At this density the quenched network is strongly compressed, so the values below aren't those of a film that is free of stress."]}}, "thermal_conductivity": {"method": "Calculated by the harmonic theory of Allen and Feldman, in r²SCAN+rVV10 without spin, by our plane-wave PAW DFT code. That relaxed the cell's atoms again at its volume, to 0.003 eV/Å, and found its force constants by perturbation theory, at 500 eV and the k-point (¼, ¼, ¼). They were interpolated to 4×4×4 wavevectors. The long-ranged forces of the Born charges are left out in this cell, where the filled and empty levels at that k-point, which may be a defect's, lie within 0.5 eV, and the levels there are smeared by 0.05 eV. A mode's diffusivity sums its couplings to the others by the heat flux, and we gave that sum's delta function a Gaussian's standard deviation of 2.7 meV, which is four spacings of the lower half of the modes. The modes have Bose–Einstein statistics, and the structure is frozen at every temperature. Anharmonicity, the long free paths of sound waves, any electrons' heat and a film's interfaces are left out.", "known_error": "It failed its check, and can read far too low. For 17 films of silicon nitride, silicon and carbon at room temperature, it gave a median 0.7 of the measured value, and 0.4 to 1.0 for eight in ten. It told them apart no better than one constant does. Hydrogenated silicon came out at a third of the measured value, and a bulk diamond-like carbon at under a tenth. Three carbon films read 0.8 to 1.5 at room temperature, and 0.4 to 0.9 at 100 K.", "cautions": ["Some of these results are doubtful; see the notes after them."], "at_300_k_w_per_m_k": 1.79, "along_x_y_and_z_at_300_k_w_per_m_k": [2.5, 1.46, 1.42], "by_temperature_w_per_m_k": {"100 K": 0.437, "150 K": 0.802, "200 K": 1.17, "250 K": 1.5, "300 K": 1.79, "400 K": 2.24, "500 K": 2.55, "600 K": 2.76}, "notes_on_the_results": {"cautions": ["In this cell, halving or doubling the Gaussian changes the value at 100 K by 19%."]}}, "notes_on_the_results": {"remarks": ["1 of the 6 melts ended with crystallites or stacked layers, and is left out."]}, "run_times": ["r²SCAN+rVV10 relaxation, perturbation theory and Allen–Feldman sums in our DFT code (106 atoms): 307 s on 16 vCPUs (AMD EPYC)."]}